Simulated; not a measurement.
{"formula": "Au2CuGa", "space_group": "P4/mmm", "property": "relaxed structure and formation energy", "method": {"name": "r²SCAN", "program": "dft", "known_error": "On alloys and other crystals with few anions or none in our tests, it missed measured formation enthalpies by 0.05 eV per atom and volumes by 1.5% on average. Its competing phases and elements may have used any of our builds. Put on one zero, their energies agreed within 0.13 meV per atom in nine of ten, but about one magnetic run in fifty ended in another state."}, "notes": ["The values with spin–orbit coupling rest on a further run, with no atom moved. All the others leave it out.", "The hull is built from a list of measured and predicted phases of these elements, in the same method. Most of those were relaxed by a learned potential and then loosely by DFT, which in a few left the potential's cell as it was.", "In our tests the cohesive energies of 22 transition metals missed by 0.4 eV per atom on average, and a compound carries its elements' errors in proportion.", "The states at the Fermi level are averaged over about 0.1 eV.", "The formation energy is relative to fcc Au, fcc Cu and α-Ga."], "structure": {"cell": {"a": 4.251, "c": 3.421}, "sites": [["Au", "2e", 0, 0.5, 0.5], ["Cu", "1a", 0, 0, 0], ["Ga", "1c", 0.5, 0.5, 0]], "relaxed_in": "r²SCAN", "before_relaxation": {"source": "a calculated one from the Alexandria database", "space_group": "P4/mmm", "cell": {"a": 4.432, "c": 3.274}, "sites": [["Au", "2e", 0, 0.5, 0.5], ["Cu", "1a", 0, 0, 0], ["Ga", "1c", 0.5, 0.5, 0]]}}, "values": {"formation_energy_eV_per_atom": -0.08, "energy_above_hull_meV_per_atom": 57, "cohesive_energy_eV_per_atom": 3.47, "band_gap_eV": 0.0, "states_at_fermi_level_per_eV_per_atom": 0.27, "unenhanced_sommerfeld_coefficient_mJ_per_K2_per_mol_of_atoms": 0.63, "density_g_per_cm3": 14.16, "volume_Å3_per_atom": 15.46, "magnetic_order": "none", "formation_energy_with_spin_orbit_eV_per_atom": -0.09, "band_gap_with_spin_orbit_eV": 0.0, "states_at_fermi_level_with_spin_orbit_per_eV_per_atom": 0.27, "dimensions_of_bonding": 3, "is_polar": false, "nearest_neighbours_Å": {"Au–Cu": 2.73, "Au–Ga": 2.73}, "neighbours": {"Au": "4 Cu at 2.73 Å, 4 Ga at 2.73 Å and 4 Au at 3.01 Å", "Cu": "8 Au at 2.73 Å and 4 Ga at 3.01 Å", "Ga": "8 Au at 2.73 Å and 4 Cu at 3.01 Å"}, "shortest_distances_of_other_pairs_Å": {"Cu–Cu": 3.42, "Ga–Ga": 3.42}, "lowest_mixture_of_other_formulas": [{"formula": "CuAu", "space_group": "P4/mmm", "share_of_atoms": 0.5, "formation_energy_eV_per_atom": -0.055, "structure_is_from": "the Materials Project"}, {"formula": "AuGa", "space_group": "Pnma", "share_of_atoms": 0.5, "formation_energy_eV_per_atom": -0.219, "structure_is_from": "the Materials Project"}], "energy_above_that_mixture_meV_per_atom": 57}, "notes_on_the_results": {"notes": ["DFT reaches this structure both by itself and after a learned potential has taken the relaxation's first steps. No distortion of lower symmetry was looked for, except any that an order of spins or orbitals brings, so the crystal may be unstable against one.", "Another structure of this formula, one built by analogy with a form of Au₂CuAl, in space group Fm-3m, lies 2 meV per atom below the crystal, which counts as a tie, and has nearly the same volume.", "No lower state came from starting with parallel spins."]}, "run_times": {"relaxation_and_ground_state": ["The learned potential PET-MAD, first guess at the structure, which DFT may not use (4 atoms): 14 s on 4 vCPUs (Intel Xeon).", "r²SCAN single point, 5 runs (4 atoms): from 3 s (490 k-points, light settings) to 6 s (490 k-points, spin-polarised, light settings) on 4 vCPUs, summing to 25 s.", "r²SCAN relaxation, 3 runs (4 atoms): from 6 s (216 k-points, 6 steps) to 10 s (588 k-points, 8 steps) on 4 vCPUs (AMD EPYC), summing to 23 s.", "r²SCAN relaxation (4 atoms, 3,146 k-points, 8 steps): 11 s on 16 vCPUs (AMD EPYC).", "r²SCAN single point with band energies (4 atoms, 686 k-points, bands at 312 k-points): 22 s on 4 vCPUs (Intel Xeon).", "r²SCAN single point with density of states (4 atoms, 2,662 k-points): 24 s on 4 vCPUs (Intel Xeon).", "r²SCAN+SOC single point with density of states (4 atoms, 2,662 k-points): 50 s on 16 vCPUs (Intel Xeon).", "Together these used 23 vCPU-minutes."]}}